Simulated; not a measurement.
{"formula": "TiAg", "space_group": "P4/nmm", "property": "relaxed structure and ground state", "method": {"name": "LAK", "program": "VASP 6.6.1", "in_general": "The crystal is relaxed with density functional theory in VASP, a plane-wave PAW code, using LAK, a meta-GGA functional, with spin. DFT starts from a learned potential's guess (PET-MAD or PET-OMat) where that lies near the starting structure, and from the starting structure too where the guess goes far. A few collinear magnetic orders are tried wherever a moment survives, and the relaxation keeps the starting symmetry unless such an order lowers it. All this is at 0 K, for perfectly ordered crystals, without zero-point energy, spin–orbit coupling, a Hubbard U or long-range dispersion forces. VASP gives the energies, forces and stresses, and our own optimiser moves the atoms and the cell, with the stress corrected for the finite cutoff."}, "structure": {"origin_choice": 2, "cell": {"a": 2.948, "c": 8.464}, "sites": [["Ti", "2c", 0.25, 0.25, 0.112], ["Ag", "2c", 0.25, 0.25, 0.6304]], "relaxed_in": "LAK", "starting_structure": "a calculated one from the Materials Project", "before_relaxation": {"space_group": "P4/nmm", "origin_choice": 2, "cell": {"a": 2.904, "c": 8.133}, "sites": [["Ti", "2c", 0.25, 0.25, 0.1165], ["Ag", "2c", 0.25, 0.25, 0.6267]]}}, "values": {"volume_Å3_per_atom": 18.39, "density_g_per_cm3": 7.03, "formation_energy_eV_per_atom": 0.024, "band_gap_eV": 0.0, "magnetic_order": "none"}, "notes_on_the_results": {"notes": ["Relaxed TiAg: space group P4/nmm, 4 atoms in the primitive cell, 18.39 Å³ per atom, 7.03 g/cm³", "Neighbours: Ti has 8 Ti (4 at 2.82 and 4 at 2.95 Å) and 4 Ag at 3.02 Å [cuboctahedron]. Ag has 8 Ag (4 at 2.95 and 4 at 3.04 Å) and 4 Ti at 3.02 Å [cuboctahedron].", "Formation energy: 0.024 eV per atom, from ω-Ti (space group P6/mmm, ferrimagnetic in LAK, unlike the real metal; LAK puts this form 16 meV per atom lower than hcp Ti) and fcc Ag (space group Fm-3m).", "Magnetism: no moments. No lower state came from starting with parallel spins.", "Band gap (LAK): none, so it is a metal. The density of states at the Fermi level, averaged over about 0.1 eV, is 0.40 per eV per atom."]}, "run_times": {"this_calculation": ["VASP, LAK single point, 3 runs (4 atoms, light settings): from 37 s (324 k-points) to 94 s (324 k-points, spin-polarised) on 4 vCPUs (Intel Xeon), summing to 3.1 min.", "The learned potential PET-OMat, finite-difference Hessian to precondition DFT's relaxation, 2 runs (4 atoms): 8 to 10 s each on 4 vCPUs.", "VASP, LAK relaxation (4 atoms, 294 k-points, 5 steps): 3.0 min on 4 vCPUs (Intel Xeon).", "VASP, LAK relaxation (4 atoms, 1,568 k-points, 4 steps): 5.8 min on 16 vCPUs (AMD EPYC).", "VASP, LAK single point with band energies (4 atoms, 588 k-points, bands at 164 k-points): 3.7 min on 4 vCPUs (Intel Xeon).", "Together these used 2.2 vCPU-hours."]}}